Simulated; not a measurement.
{"subject": "Diffusion of one Ni adatom on Co(10-10)", "series": ["Adatoms on Co(10-10), in which the adatom changes", "Ni adatoms on metals' hcp (10-10) faces, in which the substrate's metal changes"], "substrate": "The cell has Co₆₄ and one adatom, in 10.06 × 8.18 Å at 90°, and is 23.1 Å high. It was cut from the hcp crystal (a = 2.516 Å in RPBE, and r²SCAN+rVV10's c/a of 1.626), with close-packed rows along x, and its lowest 24 atoms are held. In RPBE the slab's moments of over 0.3 μB are all parallel. The clean slab was relaxed in each semilocal method, also from one random shake, which found nothing lower by over 0.02 eV. No other reconstruction was tried, whatever the real face does.", "method": {"RPBE": "Plane-wave PAW in the DFT code, with a cutoff of 420 eV (the middle of a smooth one), 3 × 4 k-points shifted off Γ, Gaussian smearing of 0.15 eV extrapolated to zero, and a dipole correction. Spin is collinear, with a free moment. Each site and saddle is converged to 0.03 eV/Å on DFT's own forces, and each saddle's DFT curvature along its path is negative or nearly zero, unless a doubt says otherwise. Forces had an SCF tolerance of 1e-6 eV an atom, which is looser than the default. Each energy had the default, and the program's search for lower electronic states. In a magnetic slab that search keeps the order of the slab's moments.", "r²SCAN+rVV10": "Converged in the same way at its own lattice constant (-2.1%), with a cutoff of 510 eV. Its points began at RPBE's, and it had no search of its own for other sites or paths.", "search": "The learned potential PET-OMat-S v1.0.0, corrected to this case's 21 RPBE points, proposed the structures. From 8 unlike places it found 1 site and traced 2 paths between sites, and 1 exchange with one surface atom, of which DFT followed the lowest if it came within about 0.6 eV of the hops. Every energy here is DFT's, but which sites a saddle joins, and the stability of each point in other directions, rest on that corrected potential.", "left_out": "The energies have no zero-point or thermal part, and no spin–orbit coupling. The cell is neutral, and the surface has no defects but those named."}, "known_errors": ["Against 87 measured barriers on flat faces, mostly of metals, r²SCAN+rVV10's median error is 26% (0.08 eV), more often too high than too low, which misses our mark of 20%. Between cases that share an adatom or a substrate and differ by over 0.1 eV, it has the right order in 169 of 186 pairs, with a mean error of 47% of the mean difference. The measurements have errors too, and those of different laboratories sometimes differ severalfold. On the 67 that all three have, the median errors are 25% in r²SCAN+rVV10, 26% in PBEsol and 19% in RPBE.", "Against 26 measured adsorption energies of metal atoms, nearly all on metals, r²SCAN+rVV10's median error is 26% (0.53 eV; always guessing the measured median gives 15%), and it binds too strongly in 21. That misses our mark of 10%.", "A harder search from other starts, begun on another potential, was made for 24 random cases of this sort. It changed none of 31 barriers by over 0.03 eV, and 2 more had a value in only one of the searches. Rearranged structures are only met by chance, and it met one over 0.1 eV below the usual search's lowest in 1 of those cases. In one its lowest site was 1.6 eV (20%) higher.", "In 15 random cases on flat metals, two more layers with a finer k-mesh and more vacuum changed barriers by a mean of 0.01 eV (2% of their mean size) and at most 0.03 eV, and adsorption energies by a mean of 0.04 eV (1% or less of their mean size) and at most 0.14 eV. In 1 case the larger cell gave no barrier. In one more the two cells' lowest sites were unlike structures, 2.8 eV apart.", "In 11 random cases on flat metals, a wider cell changed barriers by a mean of 0.01 eV (3% of their mean size) and at most 0.07 eV, and adsorption energies by a mean of 0.04 eV (1% of their mean size) and at most 0.11 eV. In one more the two cells' lowest sites were unlike structures, 1.1 eV apart."], "meanings": "An adsorption energy is from the clean slab and the free atom, and is negative where the atom binds. A barrier for hopping is the highest saddle on the lowest route that was found from the adatom's lowest site to a copy of it, less that site's energy. A structure counts as rearranged, and not as a site, if an atom of the slab has left its place, or if the adatom lies over 2 Å below where it would touch the slab from above (by covalent radii). In an exchange the adatom takes a surface atom's place, and that atom becomes the adatom. Its barrier also counts from the lowest site.", "energies_eV": {"barrier for hopping, in the easiest direction": {"RPBE": 0.181, "r²SCAN+rVV10": 0.03}, "barrier for hopping, in any other direction": {"RPBE": 0.809, "r²SCAN+rVV10": 0.839}, "barrier for exchange with a surface atom": {"RPBE": 1.018, "r²SCAN+rVV10": 0.754}, "adsorption energy": {"RPBE": -3.637, "r²SCAN+rVV10": -4.079}}, "rates_per_second": {"about": "At 25, 100, 250 and 400 °C, for crossing one copy of that saddle from the site that its barrier counts from, by transition-state theory with no tunnelling or recrossing. Every method takes RPBE's prefactors, which treat the adatom alone, on a held slab, as a quantum harmonic oscillator. The prefactors haven't been checked against measurements, and an error of 0.1 eV in a barrier changes a rate 49-fold at 25 °C and 5.6-fold at 400 °C.", "hopping, in the easiest direction": {"prefactor": "6.8e12, 6.8e12, 6.8e12, 6.8e12 (from vibrations of 2.3, 3.4 and 6.2 THz at the site, and 1.1 and 6.5 THz across the saddle)", "note": "The barrier is under 3 kT from 25 °C in r²SCAN+rVV10. The motion is then no longer by separate hops, and the rate is only a scale.", "RPBE": "6.0e9, 2.4e10, 1.2e11, 3.0e11", "r²SCAN+rVV10": "2.1e12, 2.7e12, 3.5e12, 4.0e12"}, "hopping, in any other direction": {"prefactor": "2.0e12, 2.0e12, 2.0e12, 2.0e12 (from vibrations of 2.3, 3.4 and 6.2 THz at the site, and 3.9 and 6.5 THz across the saddle)", "RPBE": "4.1e-2, 2.3e1, 3.2e4, 1.7e6", "r²SCAN+rVV10": "1.3e-2, 9.2e0, 1.6e4, 1.0e6"}, "exchange with a surface atom": {"prefactor": "6.8e12, 6.8e12, 6.8e12, 6.8e12 (assumed to be that for hopping in the easiest direction, so these rates may be tenfold off or more)", "RPBE": "4.2e-5, 1.2e-1, 1.1e3, 1.6e5", "r²SCAN+rVV10": "1.2e0, 4.5e2, 3.7e5, 1.5e7"}}, "routes_in_RPBE": {"barrier for hopping, in the easiest direction": "The route runs along the close-packed rows. On the corrected potential the route has 1 move, of 2.5 Å, and advances by (2.5, 0.0) Å.", "barrier for hopping, in any other direction": "The route runs across the close-packed rows. On the corrected potential the route has 1 move, of 4.1 Å, and advances by (0.0, 4.1) Å.", "barrier for exchange with a surface atom": "On the corrected potential the Co atom that is pushed out ends 4.2 Å from where the adatom was, across the close-packed rows."}, "sites_and_saddles_in_RPBE": {"lowest site": {"place": "a long bridge, in the trough", "nearest_neighbours_A": "1 Co at 2.38, 1 Co at 2.39, 2 Co at 2.42", "height_over_the_clean_slab's_outermost_atom_A": 1.37, "most_displaced_atom_of_the_slab": "Co, by 0.04 Å", "adatom's_Bader_charge_e": -0.06, "adatom's_Hirshfeld_moment_muB_along_the_top_layer's": 0.91, "change_in_the_work_function_eV": -0.26, "atoms_around_the_adatom_A": "Ni 0.00 0.00 0.00; Co -1.28 0.00 -2.01; Co 1.30 0.00 -2.00; Co 0.01 -2.02 -1.34; Co 0.01 2.02 -1.34; Co -2.50 -2.05 -1.34; Co -2.50 2.05 -1.34; Co 2.52 -2.05 -1.34; Co 2.52 2.05 -1.34; Co 0.01 0.00 -4.18"}, "saddle of the hop in the easiest direction": {"energy_over_the_lowest_site_eV": 0.181, "place": "a hollow of the trough", "nearest_neighbours_A": "1 Co at 2.21", "height_over_the_clean_slab's_outermost_atom_A": 1.37, "most_displaced_atom_of_the_slab": "Co, by 0.22 Å", "adatom's_Bader_charge_e": -0.06, "adatom's_Hirshfeld_moment_muB_along_the_top_layer's": 0.9, "change_in_the_work_function_eV": -0.22, "adatom's_rough_share_of_the_motion_along_the_path": 0.94, "atoms_around_the_adatom_A": "Ni 0.00 0.00 0.00; Co 0.00 0.01 -2.21; Co 1.23 -1.97 -1.29; Co -1.23 -1.97 -1.29; Co 1.23 1.98 -1.29; Co -1.23 1.98 -1.29; Co 2.52 0.01 -1.96; Co -2.52 0.01 -1.96; Co 0.00 -2.06 -3.46; Co 0.00 2.08 -3.46"}, "saddle of the hop in another direction": {"energy_over_the_lowest_site_eV": 0.809, "place": "a short bridge, on a row", "nearest_neighbours_A": "2 Co at 2.23", "height_over_the_clean_slab's_outermost_atom_A": 1.79, "most_displaced_atom_of_the_slab": "Co, by 0.07 Å", "adatom's_Bader_charge_e": -0.03, "adatom's_Hirshfeld_moment_muB_along_the_top_layer's": 0.96, "change_in_the_work_function_eV": -0.39, "adatom's_rough_share_of_the_motion_along_the_path": 0.94, "atoms_around_the_adatom_A": "Ni 0.00 0.00 0.00; Co -1.32 0.01 -1.80; Co 1.32 0.01 -1.80; Co 0.00 -2.02 -2.35; Co 0.00 2.03 -2.36; Co 0.00 0.00 -3.88; Co -2.52 -2.05 -2.42; Co 2.53 -2.05 -2.42; Co -2.52 2.05 -2.42; Co 2.53 2.05 -2.42; Co -3.78 0.00 -1.81; Co 3.78 0.00 -1.81"}, "saddle of the exchange": {"energy_over_the_lowest_site_eV": 1.018, "nearest_neighbours_A": "1 Co at 2.28, 2 Co at 2.30", "height_over_the_clean_slab's_outermost_atom_A": 0.95, "most_displaced_atom_of_the_slab": "Co, by 1.46 Å, with its neighbours 2 Co at 2.26, 1 Ni at 2.28 Å", "adatom's_Bader_charge_e": -0.11, "adatom's_Hirshfeld_moment_muB_along_the_top_layer's": 0.87, "change_in_the_work_function_eV": -0.16, "adatom's_rough_share_of_the_motion_along_the_path": 0.43, "atoms_around_the_adatom_A": "Ni 0.00 0.00 0.00; Co 0.00 -2.28 -0.06; Co -1.32 0.98 -1.61; Co 1.32 0.98 -1.61; Co -2.36 -1.12 -0.87; Co 2.36 -1.12 -0.87; Co 0.00 2.97 -0.90; Co -1.24 -1.13 -3.00; Co 1.25 -1.13 -3.00; Co -1.32 -3.24 -1.61; Co 1.33 -3.25 -1.61; Co 0.00 0.91 -3.76; Co -2.52 2.96 -0.93; Co 2.52 2.96 -0.93; Co -3.78 0.90 -1.57; Co 3.78 0.90 -1.56"}, "end of the exchange": {"nearest_neighbours_A": "1 Co at 2.46, 4 Co at 2.49, 4 Co at 2.51", "height_over_the_clean_slab's_outermost_atom_A": 0.06, "most_displaced_atom_of_the_slab": "Co, by 2.49 Å, with its neighbours 2 Co at 2.31, 1 Co at 2.35, 1 Ni at 2.46 Å", "place": "in the place of the atom that it pushed out", "adatom's_Bader_charge_e": -0.19, "adatom's_Hirshfeld_moment_muB_along_the_top_layer's": 0.71, "change_in_the_work_function_eV": -0.3, "atoms_around_the_adatom_A": "Ni 0.00 0.00 0.00; Co 0.00 -2.14 1.21; Co -1.27 0.00 -2.14; Co 1.27 0.00 -2.14; Co -1.26 2.04 -0.67; Co 1.26 2.04 -0.67; Co 2.51 0.01 -0.04; Co -2.51 0.01 -0.04; Co 1.32 -2.03 -0.68; Co -1.32 -2.03 -0.68; Co 0.00 -2.04 -2.87; Co 0.00 2.06 -2.86; Co 0.00 4.07 -0.05"}}, "clean_surface": {"work_function_eV": {"RPBE": 4.54, "r²SCAN+rVV10": 4.82}, "top_layer's_d_band_centre_from_the_Fermi_level_eV": {"RPBE": {"Co": -1.37}}, "largest_Hirshfeld_moment_of_an_atom_muB": {"RPBE": 1.88, "r²SCAN+rVV10": 1.96}}, "free_atom": {"moment_muB": {"RPBE": 2.0, "r²SCAN+rVV10": 2.0}}, "run_times": ["r²SCAN+rVV10 relaxation of a bulk metal in the DFT code (2 atoms): 14 s on 8 vCPUs (AMD EPYC).", "r²SCAN+rVV10 relaxation of a clean slab (64 atoms): 392 s on 16 vCPUs (AMD EPYC).", "RPBE relaxation of a bulk metal in the DFT code (2 atoms): 13 s on 8 vCPUs (AMD EPYC).", "RPBE relaxation of a clean slab, 2 runs (64 atoms): 38 to 169 s each on 16 vCPUs (AMD EPYC).", "search for sites and paths on the learned potential PET-OMat-S v1.0.0 (65 atoms): 68 s on 8 vCPUs (AMD EPYC).", "RPBE single points that steer the search in the DFT code, 4 runs (65 atoms): 12 to 15 s each on one H100.", "search for sites and paths on the learned potential PET-OMat-S v1.0.0, corrected to the DFT points so far, 2 runs (65 atoms): 146 to 197 s each on 8 vCPUs (AMD EPYC, Intel Xeon).", "RPBE points that settle a minimum, and its search for lower states, in the DFT code, 2 runs (65 atoms): 28 to 29 s each on one H100.", "RPBE points that settle a saddle, and its search for lower states, in the DFT code, 3 runs (65 atoms): 30 to 82 s each on one H100.", "RPBE single point of a clean slab, with the search for lower states, in the DFT code (64 atoms): 175 s on 16 vCPUs (AMD EPYC).", "RPBE states of a free atom in the DFT code (1 atoms): 18 s on 8 vCPUs (AMD EPYC).", "RPBE single points for the adatom's vibrations in the DFT code, 3 runs (65 atoms): 26 to 33 s each on one H100.", "r²SCAN+rVV10 single point of a clean slab, with the search for lower states, in the DFT code (64 atoms): 408 s on 16 vCPUs (AMD EPYC).", "r²SCAN+rVV10 states of a free atom in the DFT code (1 atoms): 150 s on 8 vCPUs (AMD EPYC).", "r²SCAN+rVV10 points that settle a minimum, and its search for lower states, in the DFT code (65 atoms): 36 s on one H100.", "r²SCAN+rVV10 points that settle a saddle, and its search for lower states, in the DFT code, 3 runs (65 atoms): 62 to 91 s each on one H100."]}